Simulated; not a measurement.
{"series": "The resistivity of foreign atoms on the Si site of NbSi2", "what_changes": "the foreign element", "about": "These values are gathered from the members' own records, and the series may have further members that aren't given here. A pair of members is compared in the methods that have both. The methods disagree on it if two put it in opposite orders, each by more than any stated margin, and it's otherwise too close to tell if one is within that margin. Signs are counted likewise. A percentage is null where the mean size is within the margin. Agreement between methods doesn't show that they're right.", "quantities": [{"quantity": "the added resistivity in the dilute limit, in µΩ·cm per at.%, as a mean over directions", "methods_and_checks": ["The cold residual resistivity of a lone relaxed defect, by plane-wave PAW DFT, with no spin–orbit coupling. This method passed its lab check on elemental metals. The main method differed from the measured residual resistivities of 67 solutes and vacancies, in 12 elemental metals, by 30% on average, where our limit for passing is 35%. The 6 vacancies were off by a factor of 1.6 on average (5 too high), and the 12 solutes in cobalt by a factor of 1.6 on average (11 too low). The worst was a magnetic solute, too low by a factor of 4.9 in r²SCAN, but within a quarter in three other functionals. The main method differed from 6 less certain values, among them Ru's only two, by a factor of 2.3 on average. We found no measurement for Rh, Ir or a compound."], "members": [{"member": "H bound to a vacancy on the Si site", "note": "Another form lies within 0.04 eV, and may be the real one.", "r²SCAN": 41.1, "PBEsol": 36.8, "RPBE": 38.7, "LAK": 41.7}, {"member": "B", "r²SCAN": 5.1, "PBEsol": 4.79, "RPBE": 4.94, "LAK": 5.17}, {"member": "C", "note": "In r²SCAN it's only metastable, since the same atoms are 0.16 eV lower as a pair: C bound to a vacancy on the Si site. But that pair is the higher in PBEsol and RPBE.", "r²SCAN": 15.2, "PBEsol": 14.5, "RPBE": 14.9, "LAK": 15.5}, {"member": "N bound to a vacancy on the Si site", "r²SCAN": 73.6, "PBEsol": 67.9, "RPBE": 70.7, "LAK": 74.7}, {"member": "O bound to a vacancy on the Si site", "r²SCAN": 73.3, "PBEsol": 68.6, "RPBE": 71.0, "LAK": 74.0}, {"member": "Al", "r²SCAN": 5.79, "PBEsol": 5.76, "RPBE": 5.92, "LAK": 5.67}, {"member": "P", "r²SCAN": 4.29, "PBEsol": 4.41, "RPBE": 4.38, "LAK": 4.36}, {"member": "Cl", "r²SCAN": 37.2, "PBEsol": 38.6, "RPBE": 38.6, "LAK": 38.8}, {"member": "Ti", "r²SCAN": 41.5, "PBEsol": 43.0, "RPBE": 42.0, "LAK": 40.2}, {"member": "Co", "note": "The functionals differ widely here. A magnetic defect's scattering depends on how near each puts its spin-split levels to the Fermi level, so the first one's value is no surer than the others'.", "r²SCAN": 48.1, "PBEsol": 75.5, "RPBE": 71.8}, {"member": "Ni", "r²SCAN": 53.0, "PBEsol": 49.0, "RPBE": 50.7, "LAK": 53.7}, {"member": "Cu", "r²SCAN": 32.7, "PBEsol": 30.2, "RPBE": 31.6, "LAK": 32.7}, {"member": "Ge", "r²SCAN": 0.972, "PBEsol": 0.959, "RPBE": 0.928, "LAK": 0.906}, {"member": "W", "r²SCAN": 67.7, "PBEsol": 70.3, "RPBE": 69.4, "LAK": 65.1}, {"member": "Pt", "r²SCAN": 67.5, "PBEsol": 63.0, "RPBE": 64.5, "LAK": 68.3}], "agreement": {"margin": 0.1, "PBEsol against r²SCAN": {"on_each_member's_sign": {"agree": 15, "disagree": 0}, "on_each_pair's_order": {"agree": 96, "disagree": 9}, "mean_difference": 0.418, "mean_absolute_difference_as_percent_of_the_mean_size": 10.5, "mean_absolute_difference_in_changes_between_members_as_percent_of_their_mean_size": 21.2}, "RPBE against r²SCAN": {"on_each_member's_sign": {"agree": 15, "disagree": 0}, "on_each_pair's_order": {"agree": 98, "disagree": 6, "too_close_to_tell": 1}, "mean_difference": 0.868, "mean_absolute_difference_as_percent_of_the_mean_size": 7.4, "mean_absolute_difference_in_changes_between_members_as_percent_of_their_mean_size": 15.6}, "LAK against r²SCAN": {"on_each_member's_sign": {"agree": 14, "disagree": 0}, "on_each_pair's_order": {"agree": 89, "disagree": 2}, "mean_difference": 0.132, "mean_absolute_difference_as_percent_of_the_mean_size": 1.9, "mean_absolute_difference_in_changes_between_members_as_percent_of_their_mean_size": 3.4}}}]}